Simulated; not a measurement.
{"formula": "Fe3Rh4", "space_group": "I4/mmm", "property": "Bader charges", "method": {"name": "r²SCAN, with Bader's analysis of the density", "program": "our DFT code", "known_error": "In our tests on over 100 crystals, our DFT code's and VASP's mean charges of an element differed by 0.01 e in the median, and by about 0.3 e at most, in perchlorates, where our DFT code's match a calculation with all the electrons."}, "notes": ["Sites are numbered by element in the order of the structure's list, and are given only where an element's atoms differ by 0.05 e or more.", "A Bader charge is not an oxidation state: in a salt it's usually smaller, and in an alloy it also counts how the atoms share the space.", "Our own script averages the atoms' charges, and gives any maximum of the density on a bond between two like atoms of a non-metal or metalloid to those atoms.", "Electrons between the atoms, as in an electride, count as an atom's unless the density has a maximum there.", "The remaining notes are on the crystal's structure and ground state.", "r²SCAN puts the magnetic metals Cr, Fe and Co too low in energy beside many of their compounds, so one that has been made can seem unstable, most of all where that element is among its competing phases.", "r²SCAN can give a metal moments that are too large, or that the real one lacks, and can choose the wrong order."], "caution": "The crystal's structure or ground state is in some doubt; see the notes after the results.", "values": {"mean_charges_e": {"Fe": 0.51, "Rh": -0.38}, "charges_of_unlike_sites_e": {"Fe1": 0.72, "Fe2": 0.41}, "mean_basin_volumes_Å3": {"Fe": 10.5, "Rh": 15.7}}, "structure": {"cell": {"a": 2.943, "c": 21.799}, "sites": [["Fe", "2a", 0, 0, 0], ["Fe", "4e", 0, 0, 0.2837], ["Rh", "4e", 0, 0, 0.1506], ["Rh", "4e", 0, 0, 0.4327]], "relaxed_in": "r²SCAN", "starting_structure": "a calculated one from the Alexandria database"}, "ground_state": {"method": "r²SCAN", "program": "our DFT code", "energy_above_hull_meV_per_atom": 101, "magnetic_order": "ferromagnetic"}, "notes_on_the_results": {"notes": ["The remaining notes are on the crystal's structure and ground state.", "The crystal's relaxation moved far from the starting structure.", "The ground state leaves out spin–orbit coupling, which is strong on Rh, and can change or remove the moments, and with them the order and any gap."]}, "run_times": {"this_property": ["Our DFT code, r²SCAN single point with Bader charges (7 atoms, 1,152 k-points, spin-polarised): 2.4 min on 4 vCPUs (Intel Xeon)."]}}